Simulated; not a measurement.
{"formula": "C7H12AgNO3S", "space_group": "C2", "property": "point defect", "of": {"defect": "H vacancy", "site": ["H", "4c", 0.1642, 0.4508, 0.272]}, "method": {"name": "r²SCAN+rVV10 supercell at one k-point, searched from several starting structures in PBEsol, corrected for its size, and set against HSE06's band edges", "program": "VASP 6.6.1, with our DFT code for the band edges and the permittivity, and pydefect 0.10.1 for the correction"}, "notes": ["Only the nearest neighbours are listed, so longer bonds may be left out.", "The remaining notes are on the crystal's structure and ground state.", "r²SCAN+rVV10 puts Cu's and Ag's filled d levels too high, so such a compound's gap is typically 0.6 to 1.1 eV too narrow, and can close."], "caution": "Some of these results are doubtful; see the notes after them.", "structure": {"cell": {"a": 15.913, "b": 4.738, "c": 14.056, "beta": 110.78}, "sites": [["Ag", "4c", 0.0384, -0.012, 0.4252], ["C", "4c", 0.016, 0.5915, 0.7874], ["C", "4c", 0.1635, 0.5748, 0.3374], ["C", "4c", 0.1618, 0.8829, 0.0045], ["C", "4c", 0.1899, 0.88, 0.3296], ["C", "4c", 0.1516, 0.2214, 0.6425], ["C", "4c", 0.1966, 1.0017, 0.1107], ["C", "4c", 0.2691, 0.9013, 0.2915], ["O", "4c", 0.1147, 0.0555, 0.6848], ["O", "4c", 0.1306, 0.2613, 0.5481], ["O", "4c", 0.1854, 0.254, 0.127], ["N", "4c", 0.2408, 0.8219, 0.1852], ["H", "4c", 0.0026, 0.7982, 0.8127], ["H", "4c", 0.0026, 0.4258, 0.834], ["H", "4c", 0.1039, 1.0066, 0.9592], ["H", "4c", 0.0859, 0.5828, 0.7924], ["H", "4c", 0.1336, 0.9962, 0.2759], ["H", "4c", 0.1642, 0.4508, 0.272], ["H", "4c", 0.1441, 0.6604, 0.0042], ["H", "4c", 0.2076, 0.982, 0.4038], ["H", "4c", 0.2092, 0.4767, 0.4067], ["H", "4c", 0.2132, 0.9027, -0.0301], ["H", "4c", 0.2073, 0.6202, 0.7012], ["H", "4c", 0.2413, 0.6131, 0.1687], ["S", "4c", 0.0524, 0.5354, 0.3443]], "relaxed_in": "r²SCAN+rVV10", "starting_structure": "a measured one from the Crystallography Open Database"}, "values": {"stable_charges": null, "transition_levels": null, "formation_energy_with_fermi_level_at_valence_band_top_eV": null, "formation_energy_with_fermi_level_in_mid_gap_eV": null}, "ground_state": {"method": "r²SCAN+rVV10", "program": "our DFT code", "energy_above_hull_meV_per_atom": 154, "magnetic_order": "none"}, "notes_on_the_results": {"notes": ["Charges from +3 to −1 were calculated, in a supercell of 150 atoms whose images lie 10.7 Å apart. There, at one mean-value k-point, away from Γ, VASP relaxed eleven defect structures with PBEsol, and then, with r²SCAN+rVV10, the best at each charge that the defect held. A relaxation stops, often at its first step in the second functional, once it is predicted to gain under 4 meV more in the first or 8 meV in the second, and that gain is counted. One that runs out of steps may have up to 50 meV left. The size correction (after Kumagai and Oba) uses a static permittivity of 3.6 to 4.2 by axis. Of three sites it is on the one that is lowest at a charge of +1, by 0.24 and 0.57 eV in PBEsol. Its other charges were started only there, and on another site its levels may differ. Of the twelve sites that H has, only three were calculated.", "The band edges are HSE06's, by our DFT code, 4.6 eV apart. Aligned by the mean electrostatic potential, HSE06's valence-band top lies 0.63 eV below r²SCAN+rVV10's, and its conduction-band bottom 0.46 eV above r²SCAN+rVV10's, whose gap is 3.52 eV with the supercell's settings. Unless it is said below, a deep level stays put while those edges move, so its depth changes by that edge's shift.", "The defect's levels aren't settled, since at a charge of +3 the whole cell rearranged. Started from the same rearrangement, the perfect supercell gains nothing that matters in PBEsol, so the rearrangement is the defect's own, and reaches too far for this cell.", "The study goes on without counting those runs of the defect, so none of the numbers below is settled. That leaves no calculated state at a charge of +3, though one there may be stable. It may lie far lower, so any formation energy below may be far too high, and any charge beyond those that were calculated is a guess. As the Fermi level rises through the gap, the defect's charge goes from +1 to 0, then −1. (+1/0) lies 1.15 eV above the valence-band top and 3.46 eV below the conduction-band bottom. (0/−1) lies 2.40 eV above the valence-band top and 2.21 eV below the conduction-band bottom.", "At a charge of +1, one H atom nearby moves 1.3 Å away from the site, and then has 1 C at 1.09 Å, while 4 other H atoms move 0.7 to 0.9 Å. At a charge of 0, with one unpaired electron and 81% of the atoms' spin on one C, one Ag and one S, one H atom nearby moves 1.1 Å, and then has 1 C at 1.09 Å, while 5 other H atoms move 0.6 to 1.0 Å. At a charge of −1, one S atom nearby moves 1.5 Å towards the site, and then has 2 C at 1.79 to 1.82 Å.", "Formation energy, not settled: 1.77 eV with the Fermi level in mid-gap (0.62 eV at the valence-band top and −0.44 eV at the conduction-band bottom), with a chemical potential, counted from the element at 0 K, of −0.32 eV for H, in equilibrium with elemental C, solid CH₄ from the Materials Project, solid (NH₄)₂S from OQMD and solid (NH₄)₂S₅ from the Materials Project. By these energies the crystal can't form from H₂, N₂ and O₂ at 1000 K and 1 bar (−0.71 eV for H, −1.03 eV for N and −1.10 eV for O), so, of the growths that its competing phases allow, the one that needs the least of those gases is taken, whether or not it is the best. Where the energy is below zero, the defect would form until it had moved the Fermi level. These energies put the crystal 154 meV per atom above its competing phases of other formulas, so it is taken as level with them, which narrows the chemical potentials' range or fixes them.", "At a charge of −1 the defect can capture a hole from the valence-band top, which frees 2.40 eV. Its luminescence isn't settled, since its levels aren't, so these numbers are only for information. The atoms then move, by 14.7 amu^½ Å in mass-weighted distance, and give 1.04 eV to phonons, so the emission peaks at 1.36 eV. Of that relaxation, 0.17 eV is the correction for the cell's size, mostly for the ions' polarisation beyond it. The motion and its forces are only those within the cell. By the forces that set off that motion, the phonons' mean energy is 42 meV, and so the Huang–Rhys factor is 25. That makes the band 0.49 eV wide at half its height in the cold, and 0.60 eV at 300 K. The two states' parabolas cross 0.45 eV up, which is the classical barrier to capture without light. Any error in HSE06's gap passes into these energies.", "At a charge of +3 at least one starting structure didn't settle, or rearranged the whole cell, and is left out.", "The remaining notes are on the crystal's structure and ground state.", "The crystal's relaxation moved far from the starting structure.", "Its volume ends 6% smaller and its cell's c ends 9% shorter than in the measured structure from which it began. The calculation leaves out thermal and zero-point expansion."], "on_the_method": {"known_error": "This sort of defect wasn't checked systematically, but donors' levels deeper than 0.1 eV were 0.4 eV from measured ones on average, and anion vacancies' 0.6 eV; formation energies were 0.5 eV off for Schottky and Frenkel pairs, nearly all in halides, and a like calculation of neutral oxygen vacancies was 0.8 eV off."}}, "run_times": {"this_property": ["Our DFT code, r²SCAN single point, 2 runs (50 atoms): 11 s (25 k-points) and 24 s (108 k-points) on 16 vCPUs (AMD EPYC).", "Our DFT code, r²SCAN single point with band energies, 3 runs (50 atoms, 25 k-points): from 15 s (bands at 27 k-points) to 38 s (bands at 77 k-points) on 16 vCPUs (AMD EPYC), summing to 82 s.", "Our DFT code, HSE06 single point with band energies (50 atoms, 16 k-points, bands at 1 k-point): 5.7 min on 16 vCPUs (AMD EPYC).", "Our DFT code, r²SCAN single point with band energies (50 atoms, 36 k-points, bands at 4 k-points): 14 s on 16 vCPUs (Intel Xeon).", "Our DFT code, r²SCAN DFPT Γ-point phonons, permittivity and Born charges with their ground state (50 atoms, 25 k-points, further k-points of its own for the field's response): 2.8 min on 16 vCPUs (AMD EPYC).", "pydefect, finite-size charge corrections, 14 runs: 2 to 3 s each on 4 vCPUs (AMD EPYC), summing to 37 s.", "Its runs, timed or not, include those on the perfect crystal, and any on an element, but not those behind its hull of competing phases."]}}